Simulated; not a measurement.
{"material": "amorphous In₈Se₈₀S₁₂", "family": "infrared chalcogenide glasses", "design": {"base": "Se", "second": "In", "second_percent": 8, "third": "S", "third_percent": 12, "fourth": null, "fourth_percent": 0}, "nominal_atomic_percent": {"In": 8.0, "S": 12.0, "Se": 80.0}, "method": "One cell of this glass, which learned potentials quenched from the melt and DFT then relaxed. One cell's values scatter about the glass's. The melts were cooled under a load, which was chosen to bring six trial glasses near their measured densities. So fast a quench leaves more disorder than a real glass has, and the composition may really crystallise or unmix. VASP then calculated the cells in r²SCAN+rVV10 at one k-point, without spin. A cell counts as relaxed if no force is over 0.15 eV/Å. A learned potential proposes how the ions follow a strain or a field, and directions in which it slides are pinned. That can leave one cell's modulus a fifth too high. The moduli are Voigt's averages, an upper bound. Neighbours are counted within 0.4 Å of the sum of their covalent radii but not across four-membered rings, and their means are over the atoms. The mean bond length averages each kind of bond's median. The formation energy is from the elements' crystals and molecules, whose runs had their own cutoff and k-meshes, with no correction. The electrons' responses are plain r²SCAN's. The spectrum is of independent electrons on a finer mesh, with the empty bands raised by HSE06's shift. Tauc's line is fitted where α is 100,000 to 400,000 per cm. The index is at 1550 nm, from that spectrum alone. The index leaves out the defects' absorption, below the Tauc gap or under 0.25 eV in r²SCAN. A nearly gapless cell's index can be a fifth from the others'.", "check_against_measurements": {"summary": "Against measurements on chalcogenide films and glasses, this method's mean error, and its root-mean-square error in a change, were: density 3% low and 4% (32 cases, and 1 with no value); Young's modulus 14% low and 20% (32 cases); index 7% high and 11% (18 cases); dielectric constant κ 4% high and 24% (8 cases, and 2 with no value); Tauc gap 22% low and 29% (27 cases). Over amorphous materials of all sorts, they were 1% high and 2% for 50 bond lengths, and 1% high and 13% for 53 coordination numbers. Between like materials the Tauc gap did no better than predicting no change. There were too few cases to judge dielectric constant κ. No formation energy or thermal conductivity was compared.", "properties": {"density": {"bar": "met", "least_change_taken_as_resolved": "10%"}, "Young's modulus": {"bar": "missed, with an error in a change of 20%, against a bar of 13% and 44% for predicting no change", "least_change_taken_as_resolved": "22%"}, "refractive index": {"bar": "missed, with an error in a change of 11%, against a bar of 3.5% and 22% for predicting no change", "least_change_taken_as_resolved": "13%"}, "mean bond length": {"bar": "missed, with an error in a change of 2.7% among films, against a bar of 2% and 22% for predicting no change", "least_change_taken_as_resolved": "4%"}, "mean coordination number": {"bar": "missed, with an error in a change of 13% (15% among films), against a bar of 10% and 69% for predicting no change", "least_change_taken_as_resolved": "17%"}}, "failed": {"Tauc gap, between like materials": "an error in a change of 29%, against a bar of 9% and 24% for predicting no change"}}, "atoms_in_the_cell": {"In": 8, "S": 12, "Se": 80}, "density_g_per_cm3": 4.177, "youngs_modulus_gpa": 14.201, "mean_coordination": 2.34, "mean_bond_length_angstrom": 2.436, "formation_energy_ev_per_atom": -0.018, "static_dielectric_constant": 10.102, "refractive_index": 2.689, "tauc_gap_ev": 1.426, "bulk_modulus_gpa": 11.254, "shear_modulus_gpa": 5.505, "electronic_dielectric_constant": 7.655, "hse06_gap_between_levels_at_gamma_ev": 0.625, "failures": [], "structure_from_the_learned_potential": {"cubic_cell_side_angstrom": 14.502, "positions_angstrom": {"In": [[12.446, 9.078, 5.599], [1.691, 8.839, 10.933], [12.351, 12.898, 7.496], [5.73, 9.756, 9.997], [0.597, 10.704, 7.818], [12.36, 9.412, 9.789], [8.996, 8.252, 11.43], [9.007, 10.213, 8.323]], "S": [[7.069, 2.762, 1.771], [10.23, 3.44, 5.698], [9.449, 5.213, 9.363], [7.411, 10.899, 2.126], [10.705, 4.28, 1.169], [1.313, 0.447, 9.052], [11.065, 8.794, 7.637], [2.314, 1.836, 2.745], [2.436, 3.818, 9.443], [11.354, 6.065, 0.398], [2.039, 5.276, 8.069], [8.783, 4.256, 4.494]], "Se": [[11.404, 8.672, 3.216], [8.671, 11.822, 0.614], [1.701, 4.273, 0.227], [3.823, 10.171, 1.377], [5.893, 12.278, 2.904], [9.157, 0.487, 9.351], [14.091, 7.016, 5.623], [2.73, 6.638, 11.929], [11.9, 13.54, 0.514], [7.826, 1.528, 7.773], [0.161, 8.327, 8.831], [6.631, 10.448, 12.392], [4.498, 1.442, 6.046], [6.062, 13.348, 9.983], [4.57, 6.655, 0.618], [13.731, 14.449, 11.628], [13.975, 2.172, 12.319], [7.341, 12.674, 11.803], [6.924, 7.337, 12.912], [9.446, 0.521, 3.364], [6.55, 3.075, 9.116], [8.093, 3.884, 10.598], [9.748, 12.663, 7.051], [7.628, 8.093, 9.14], [5.786, 1.446, 12.822], [0.199, 13.41, 3.281], [4.053, 1.022, 11.371], [1.206, 0.295, 1.668], [3.947, 8.17, 8.894], [0.271, 5.832, 13.733], [3.748, 13.84, 6.823], [8.129, 0.813, 1.47], [3.137, 10.882, 7.54], [6.909, 13.648, 4.601], [2.895, 5.551, 1.822], [0.831, 3.437, 3.31], [13.402, 6.539, 1.044], [2.697, 4.597, 6.11], [5.367, 0.823, 3.976], [5.341, 3.743, 13.432], [0.615, 2.514, 9.136], [2.393, 14.271, 12.558], [4.577, 6.482, 10.456], [12.374, 1.013, 7.392], [1.449, 14.25, 6.96], [13.129, 2.075, 14.499], [7.808, 10.065, 5.683], [0.85, 8.942, 3.301], [6.789, 3.809, 5.329], [11.184, 1.711, 9.305], [9.549, 11.523, 4.968], [6.537, 11.674, 8.36], [12.82, 8.389, 12.221], [11.288, 5.07, 6.653], [3.193, 11.049, 10.682], [10.789, 12.139, 2.002], [13.679, 11.407, 5.7], [10.893, 2.747, 14.105], [11.298, 12.253, 13.042], [10.575, 6.104, 10.994], [12.382, 10.321, 1.926], [3.522, 10.615, 5.209], [0.086, 9.824, 12.756], [3.282, 12.135, 12.789], [8.325, 7.942, 4.71], [0.756, 3.251, 5.599], [12.467, 5.692, 4.639], [2.808, 8.522, 4.583], [1.655, 10.731, 1.922], [8.195, 7.9, 0.297], [11.376, 14.131, 11.62], [6.125, 7.217, 4.906], [10.134, 8.79, 13.834], [7.396, 4.028, 14.5], [3.5, 8.506, 14.157], [6.246, 5.662, 6.673], [11.715, 1.458, 2.904], [10.12, 10.61, 10.66], [13.55, 11.885, 9.57], [13.17, 0.409, 4.363]]}}, "structure_relaxed_by_dft": {"cubic_cell_side_angstrom": 14.47, "positions_angstrom": {"In": [[12.402, 9.083, 5.487], [1.685, 8.672, 10.973], [12.462, 12.865, 7.462], [5.734, 9.714, 9.957], [0.668, 10.573, 7.825], [12.385, 9.431, 9.788], [8.864, 8.599, 11.461], [9.041, 10.24, 8.288]], "S": [[7.161, 2.929, 1.831], [9.584, 3.722, 6.321], [9.506, 5.039, 9.897], [7.402, 10.89, 2.16], [10.645, 4.161, 1.187], [1.469, 0.327, 8.881], [11.096, 8.791, 7.631], [2.226, 1.776, 2.84], [2.793, 3.645, 9.081], [11.387, 5.986, 0.616], [2.186, 5.179, 7.895], [8.268, 4.226, 4.811]], "Se": [[11.313, 8.82, 3.067], [8.683, 11.868, 0.668], [1.762, 4.124, 0.274], [3.9, 9.986, 1.336], [5.863, 12.235, 2.927], [9.267, 0.516, 9.169], [13.809, 6.857, 5.447], [2.734, 6.403, 11.836], [11.819, 13.776, 0.553], [7.667, 1.232, 7.691], [0.161, 8.2, 8.827], [6.789, 10.4, 12.37], [4.69, 1.368, 6.208], [5.944, 13.272, 10.015], [4.591, 6.464, 0.717], [13.716, 0.098, 11.471], [14.062, 2.298, 12.297], [7.299, 12.728, 11.8], [7.0, 7.392, 13.178], [9.605, 0.881, 3.388], [6.595, 3.1, 8.963], [7.986, 3.52, 10.701], [9.844, 12.662, 6.922], [7.693, 8.065, 9.135], [5.823, 1.459, 12.779], [0.281, 13.204, 3.058], [4.105, 1.06, 11.277], [1.218, 0.28, 1.604], [3.932, 8.096, 8.899], [0.286, 5.682, 13.786], [3.817, 13.7, 6.667], [8.177, 0.978, 1.529], [3.213, 10.679, 7.469], [6.971, 13.445, 4.677], [2.867, 5.416, 1.911], [0.621, 3.312, 3.252], [13.472, 6.32, 1.208], [2.458, 4.605, 5.8], [5.859, 0.984, 4.181], [5.236, 3.686, 13.527], [0.901, 2.409, 9.121], [2.414, 14.295, 12.414], [4.675, 6.425, 10.472], [12.468, 0.999, 7.11], [1.527, 14.212, 6.736], [13.134, 2.093, 14.424], [8.052, 10.026, 5.594], [0.768, 8.883, 3.086], [6.135, 4.149, 5.344], [11.267, 1.807, 8.975], [10.01, 11.255, 5.005], [6.571, 11.665, 8.352], [12.745, 8.101, 12.11], [10.609, 5.579, 6.829], [3.229, 10.895, 10.775], [10.646, 12.426, 2.106], [13.784, 11.34, 5.673], [10.89, 2.765, 13.979], [11.269, 12.492, 13.047], [10.138, 6.117, 11.651], [12.294, 10.637, 2.008], [3.529, 10.332, 5.138], [14.443, 9.617, 12.757], [3.258, 12.159, 12.797], [8.425, 7.78, 4.85], [0.473, 3.245, 5.557], [11.816, 5.859, 4.753], [2.585, 8.308, 4.53], [1.711, 10.631, 1.783], [8.525, 7.769, 0.384], [11.368, 14.326, 11.586], [6.261, 7.435, 4.094], [10.338, 8.81, 13.803], [7.347, 4.088, 14.424], [3.563, 8.294, 14.126], [5.447, 6.346, 6.0], [11.869, 1.665, 3.092], [10.209, 10.767, 10.614], [13.645, 11.878, 9.576], [12.943, 14.409, 4.243]]}}, "run_times": ["melt and quench on a learned NEP in LAMMPS, and an anneal on PET-MAD-S 1.6, 6 runs (100 atoms): 1,183 to 1,254 s each on 4 vCPUs (AMD EPYC).", "r²SCAN+rVV10 relaxation in VASP, 6 runs (100 atoms): 1,102 to 4,316 s each on 16 vCPUs (AMD EPYC, Intel Xeon).", "r²SCAN response to a field in VASP, 2 runs (100 atoms): 3,513 to 4,754 s each on 16 vCPUs (AMD EPYC).", "r²SCAN+rVV10 force constants in VASP, 2 runs (100 atoms): 850 to 1,020 s each on 16 vCPUs (AMD EPYC).", "r²SCAN+rVV10 elastic constants in VASP, 6 runs (100 atoms): 1,152 to 2,282 s each on 16 vCPUs (AMD EPYC).", "HSE06 levels in VASP, 4 runs (100 atoms): 217 to 314 s each on 16 vCPUs (AMD EPYC).", "r²SCAN optical spectrum in VASP, 4 runs (100 atoms): 554 to 1,780 s each on 16 vCPUs (AMD EPYC).", "r²SCAN response to a field in VASP, with no result, 2 runs: 91 to 106 s each on 16 vCPUs (AMD EPYC, Intel Xeon)."]}